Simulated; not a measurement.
{"material": "amorphous Hf₃₄Al₃₃Zr₃₃ oxide", "family": "amorphous high-κ oxides", "design": {"base": "Al", "second": "Zr", "second_percent": 33, "third": "Hf", "third_percent": 34, "fourth": null, "fourth_percent": 0, "nitrogen": 0}, "nominal_atomic_percent": {"Al": 11.64, "Hf": 11.99, "O": 64.73, "Zr": 11.64}, "method": "One cell of this glass, which learned potentials quenched from the melt and DFT then relaxed. One cell's values scatter about the glass's. Springs kept the hot anions from pairing. So fast a quench leaves more disorder than a real glass has, and the composition may really crystallise or unmix. VASP then calculated the cells in r²SCAN+rVV10 at one k-point, without spin. A cell counts as relaxed if no force is over 0.15 eV/Å. A learned potential proposes how the ions follow a strain or a field, and directions in which it slides are pinned. That can leave one cell's modulus a fifth too high. The moduli are Voigt's averages, an upper bound. Neighbours are counted within 1.32 times the cation's usual distance to its three nearest anions, and their means are over the cations. The mean bond length averages each kind of bond's median. The formation energy is from the elements' crystals and molecules, whose runs had their own cutoff and k-meshes, with no correction. The electrons' responses are plain r²SCAN's. The spectrum is of independent electrons on a finer mesh, with the empty bands raised by HSE06's shift. Tauc's line is fitted where α is 30,000 to 200,000 per cm, and no gap is given where it ends well below the cells' lowest transitions. The index is at 633 nm, from ε∞ in a finite field, with that spectrum's dispersion.", "check_against_measurements": {"summary": "Against measurements on dense films and bulk glasses of oxides and oxynitrides, this method's mean error, and its root-mean-square error in a change, were: density 1% low and 5% (45 cases); Young's modulus 18% low and 21% (29 cases); index 1% high and 3% (34 cases); dielectric constant κ 3% low and 37% (76 cases); Tauc gap 13% low and 23% (31 cases, and 1 with no value). Over amorphous materials of all sorts, they were 1% high and 2% for 50 bond lengths, and 1% high and 13% for 53 coordination numbers. No formation energy or thermal conductivity was compared.", "properties": {"density": {"bar": "met", "least_change_taken_as_resolved": "12%"}, "Young's modulus": {"bar": "missed, with an error in a change of 21% (23% among films), against a bar of 11% and 64% for predicting no change", "least_change_taken_as_resolved": "26%"}, "refractive index": {"bar": "missed, with an error in a change of 4.1% among films, against a bar of 3.5% and 19% for predicting no change", "least_change_taken_as_resolved": "7%"}, "dielectric constant κ": {"bar": "missed, with an error in a change of 37% (45% among films), against a bar of 15% and 90% for predicting no change", "least_change_taken_as_resolved": "57%"}, "Tauc gap": {"bar": "missed, with an error in a change of 23%, against a bar of 9% and 39% for predicting no change", "least_change_taken_as_resolved": "26%"}, "mean bond length": {"bar": "missed, with an error in a change of 2.7% among films, against a bar of 2% and 22% for predicting no change", "least_change_taken_as_resolved": "4%"}, "mean coordination number": {"bar": "missed, with an error in a change of 13% (15% among films), against a bar of 10% and 69% for predicting no change", "least_change_taken_as_resolved": "17%"}}}, "known_limit": "In the comparison with measurements, five of nine films with much La or Zr had a calculated κ of 1.6 to 1.8 times the measured one, though two of LaLuO₃ had a third too little. So a rise in κ that comes from adding either may not be real.", "atoms_in_the_cell": {"Al": 12, "Hf": 12, "O": 66, "Zr": 12}, "density_g_per_cm3": 6.487, "youngs_modulus_gpa": 165.84, "mean_coordination": 5.806, "mean_bond_length_angstrom": 2.037, "formation_energy_ev_per_atom": -3.532, "bulk_modulus_gpa": 142.44, "shear_modulus_gpa": 63.494, "failures": [], "structure_from_the_learned_potential": {"cubic_cell_side_angstrom": 10.576, "positions_angstrom": {"Al": [[7.27, 5.59, 2.564], [5.549, 0.562, 2.17], [3.086, 6.121, 2.502], [0.477, 1.1, 3.845], [6.855, 7.953, 0.41], [9.569, 8.159, 1.788], [3.637, 4.02, 6.502], [7.687, 4.727, 5.636], [6.244, 0.789, 10.13], [0.713, 9.712, 10.354], [7.388, 7.163, 7.808], [4.232, 1.658, 8.378]], "Hf": [[1.118, 6.516, 10.383], [7.22, 1.336, 5.703], [5.166, 6.342, 5.274], [3.825, 8.951, 1.036], [4.978, 4.432, 0.47], [6.604, 3.785, 8.403], [4.884, 3.466, 3.614], [8.599, 5.541, 10.281], [1.649, 3.831, 8.995], [9.254, 9.461, 5.844], [9.959, 6.476, 4.722], [1.647, 8.788, 3.966]], "O": [[2.567, 1.994, 8.93], [7.955, 3.557, 9.961], [5.482, 8.365, 5.378], [0.556, 4.812, 3.921], [5.92, 4.456, 5.034], [2.131, 0.197, 3.231], [1.405, 7.246, 5.267], [5.385, 9.424, 2.49], [1.428, 2.764, 0.389], [7.825, 8.203, 1.961], [0.566, 9.688, 6.929], [4.451, 1.395, 3.246], [5.367, 0.525, 5.838], [7.014, 6.098, 0.844], [10.548, 0.353, 9.288], [5.568, 5.279, 9.246], [6.896, 1.344, 1.395], [7.682, 10.291, 4.576], [6.353, 4.045, 2.179], [1.662, 5.531, 1.598], [0.469, 8.301, 9.31], [2.751, 7.62, 10.442], [4.385, 5.973, 1.382], [6.784, 2.296, 4.007], [8.569, 7.947, 4.548], [3.193, 4.841, 9.823], [5.26, 0.202, 8.612], [8.291, 5.271, 4.011], [8.946, 0.738, 6.579], [3.594, 2.933, 5.097], [1.372, 2.44, 2.91], [4.504, 0.432, 0.728], [2.158, 10.208, 0.572], [5.144, 7.992, 10.499], [3.775, 5.344, 3.926], [5.506, 2.488, 9.758], [3.191, 0.623, 7.1], [4.775, 3.1, 7.478], [2.918, 7.927, 2.615], [8.0, 7.587, 9.608], [7.981, 5.472, 8.372], [9.91, 6.817, 0.674], [4.012, 5.719, 6.856], [9.86, 9.534, 0.752], [9.662, 2.106, 1.245], [0.059, 2.659, 8.139], [6.157, 6.688, 3.458], [9.863, 7.411, 6.58], [5.64, 7.763, 7.965], [1.215, 1.522, 5.497], [10.57, 4.588, 10.149], [1.44, 6.02, 8.442], [0.095, 7.648, 3.06], [9.557, 4.761, 6.033], [3.14, 8.301, 7.815], [3.862, 3.242, 1.684], [1.906, 3.877, 6.877], [9.643, 2.316, 4.0], [7.016, 9.719, 10.471], [10.523, 10.024, 4.241], [8.911, 4.509, 1.755], [7.995, 8.924, 7.48], [6.993, 6.258, 6.281], [7.938, 1.048, 9.291], [7.477, 3.207, 6.667], [3.104, 9.431, 5.272]], "Zr": [[1.158, 0.96, 7.54], [1.166, 7.72, 7.296], [8.633, 9.63, 9.294], [8.077, 2.672, 2.447], [4.689, 9.413, 7.032], [6.799, 8.605, 3.782], [0.367, 3.556, 5.415], [4.098, 6.767, 8.937], [9.5, 2.213, 9.824], [0.391, 3.94, 1.872], [3.376, 0.838, 4.971], [2.659, 1.571, 1.49]]}}, "structure_relaxed_by_dft": {"cubic_cell_side_angstrom": 10.572, "positions_angstrom": {"Al": [[7.271, 5.597, 2.559], [5.545, 0.559, 2.166], [3.09, 6.122, 2.5], [0.484, 1.099, 3.841], [6.847, 7.944, 0.401], [9.559, 8.158, 1.798], [3.631, 4.015, 6.495], [7.684, 4.723, 5.631], [6.241, 0.776, 10.13], [0.712, 9.722, 10.361], [7.385, 7.159, 7.798], [4.236, 1.658, 8.382]], "Hf": [[1.111, 6.521, 10.387], [7.212, 1.332, 5.699], [5.164, 6.339, 5.268], [3.828, 8.941, 1.035], [4.99, 4.435, 0.477], [6.593, 3.786, 8.391], [4.878, 3.459, 3.608], [8.596, 5.537, 10.275], [1.65, 3.837, 9.005], [9.256, 9.465, 5.838], [9.958, 6.474, 4.733], [1.651, 8.785, 3.965]], "O": [[2.576, 2.002, 8.932], [7.945, 3.553, 9.955], [5.483, 8.36, 5.372], [0.55, 4.805, 3.924], [5.919, 4.455, 5.03], [2.127, 0.19, 3.228], [1.398, 7.246, 5.273], [5.38, 9.418, 2.484], [1.424, 2.775, 0.39], [7.816, 8.171, 1.957], [0.567, 9.69, 6.922], [4.441, 1.392, 3.235], [5.365, 0.522, 5.826], [6.997, 6.084, 0.832], [10.545, 0.356, 9.285], [5.555, 5.271, 9.24], [6.892, 1.345, 1.395], [7.689, 10.293, 4.569], [6.353, 4.05, 2.185], [1.664, 5.539, 1.601], [0.466, 8.31, 9.312], [2.742, 7.625, 10.445], [4.385, 5.979, 1.378], [6.769, 2.287, 4.002], [8.572, 7.946, 4.542], [3.185, 4.848, 9.828], [5.269, 0.202, 8.601], [8.29, 5.269, 4.005], [8.942, 0.741, 6.586], [3.597, 2.929, 5.096], [1.365, 2.436, 2.902], [4.521, 0.428, 0.71], [2.165, 10.209, 0.571], [5.143, 7.986, 10.486], [3.776, 5.341, 3.924], [5.508, 2.482, 9.75], [3.195, 0.62, 7.102], [4.774, 3.099, 7.473], [2.922, 7.924, 2.618], [8.004, 7.578, 9.6], [7.96, 5.464, 8.364], [9.9, 6.819, 0.682], [4.005, 5.711, 6.851], [9.863, 9.534, 0.771], [9.652, 2.118, 1.245], [0.065, 2.657, 8.143], [6.154, 6.683, 3.456], [9.853, 7.405, 6.585], [5.64, 7.749, 7.955], [1.217, 1.516, 5.492], [10.562, 4.597, 10.152], [1.434, 6.019, 8.446], [0.098, 7.646, 3.062], [9.547, 4.759, 6.044], [3.136, 8.296, 7.812], [3.868, 3.239, 1.677], [1.905, 3.866, 6.876], [9.638, 2.313, 3.999], [7.022, 9.705, 10.47], [10.522, 10.022, 4.244], [8.902, 4.518, 1.746], [7.992, 8.919, 7.47], [6.996, 6.258, 6.267], [7.934, 1.037, 9.292], [7.471, 3.203, 6.654], [3.105, 9.424, 5.27]], "Zr": [[1.161, 0.964, 7.539], [1.162, 7.724, 7.303], [8.638, 9.621, 9.284], [8.068, 2.676, 2.444], [4.689, 9.403, 7.026], [6.801, 8.599, 3.779], [0.362, 3.548, 5.427], [4.091, 6.762, 8.934], [9.492, 2.214, 9.821], [0.383, 3.954, 1.882], [3.377, 0.838, 4.969], [2.655, 1.57, 1.485]]}}, "run_times": ["melt and quench on the learned potential PET-MAD-S 1.6 (with VASP's single points, to correct its pressure), 6 runs (102 atoms): 4,787 to 9,029 s each on 4 vCPUs (AMD EPYC, Intel Xeon).", "r²SCAN+rVV10 relaxation in VASP, 6 runs (102 atoms): 215 to 528 s each on 16 vCPUs (AMD EPYC, Intel Xeon).", "r²SCAN response to a field in VASP, 4 runs (102 atoms): 1,371 to 1,970 s each on 16 vCPUs (AMD EPYC, Intel Xeon).", "r²SCAN+rVV10 force constants in VASP, 4 runs (102 atoms): 495 to 861 s each on 16 vCPUs (AMD EPYC, Intel Xeon).", "r²SCAN+rVV10 elastic constants in VASP, 6 runs (102 atoms): 801 to 1,817 s each on 16 vCPUs (AMD EPYC, Intel Xeon).", "HSE06 levels in VASP, 4 runs (102 atoms): 191 to 322 s each on 16 vCPUs (AMD EPYC, Intel Xeon).", "r²SCAN optical spectrum in VASP, 4 runs (102 atoms): 459 to 822 s each on 16 vCPUs (AMD EPYC, Intel Xeon)."]}